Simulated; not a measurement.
{"formula": "C12H17ClN3O6", "space_group": "Fdd2", "property": "orbital make-up of the electronic states", "method": {"name": "r²SCAN+rVV10, with Löwdin's projections of the states", "program": "our DFT code", "known_error": "In our tests on 61 crystals, our DFT code and VASP agreed within 0.05 eV on a centre and 1 point on a share nine times in ten, but another choice of orbitals often changes a share by 10 to 60% of itself, and typically moves a centre by 0.1 eV, or by 0.3 for an early metal's d and 0.7 for a metal's p."}, "notes": ["Our DFT code projects the states on free atoms' orbitals, made orthogonal by Löwdin's method, and our own script averages over energy, so counts and shares are approximate.", "A shell's centre is the mean energy of the middle 80% of its filled states, over all its element's atoms, and its marks are the means around their 10% and 90% points. Its count includes its share of the bonds, so a formally empty shell has one too.", "Energies are from the valence-band top, and states are counted down to −12 eV. A shell may have gaps between its marks, so its centre is a mean and needn't be a level. Weight in a distant band can pull a mark far out, and the centre too.", "The shares of the highest filled and the lowest empty state are means over any states that are degenerate with them. Those within 0.3 eV can differ, since a flatter band nearby can outweigh that state.", "The rest of the states lies in shells that aren't named, such as most elements' outer s, or in no orbital, as between the atoms.", "The remaining notes are on the crystal's structure and ground state.", "r²SCAN+rVV10 can choose the wrong magnetic order, or give one to a crystal that really has none."], "caution": "Some of these results are doubtful; see the notes after them.", "values": {"filled_shells": {"C 2p": {"electrons_per_atom": 2.7, "centre_eV": -5.85, "lower_mark_eV": -9.3, "upper_mark_eV": -3.1}, "H 1s": {"electrons_per_atom": 0.6, "centre_eV": -5.93, "lower_mark_eV": -9.5, "upper_mark_eV": -4.1}, "O 2p": {"electrons_per_atom": 4.6, "centre_eV": -4.41, "lower_mark_eV": -8.9, "upper_mark_eV": -2.0}, "N 2p": {"electrons_per_atom": 2.6, "centre_eV": -7.46, "lower_mark_eV": -10.8, "upper_mark_eV": -2.9}, "Cl 3p": {"electrons_per_atom": 1.4, "centre_eV": -9.08, "lower_mark_eV": -9.2, "upper_mark_eV": -7.8}}, "shares_within_0.3_eV_of_the_valence_band_top_percent": {"O 2p": 49, "N 2p": 42, "C 2p": 6, "H 1s": 1, "the rest": 2}, "shares_within_0.3_eV_of_the_conduction_band_bottom_percent": {"C 2p": 56, "N 2p": 30, "O 2p": 9, "H 1s": 1, "the rest": 3}, "shares_of_the_highest_filled_state_percent": {"O 2p": 49, "N 2p": 42, "C 2p": 6, "H 1s": 1, "the rest": 2}, "shares_of_the_lowest_empty_state_percent": {"C 2p": 56, "N 2p": 31, "O 2p": 9, "H 1s": 1, "the rest": 3}}, "structure": {"cell": {"a": 11.37, "b": 17.118, "c": 14.679}, "sites": [["C", "8a", 0, 0, 0], ["C", "8a", 0, 0, 0.0984], ["C", "16b", 0.0311, 0.4006, 0.2855], ["C", "16b", 0.0503, 0.4696, 0.348], ["C", "16b", 0.0709, 0.45, 0.7406], ["C", "16b", 0.0746, 0.4497, 0.6471], ["C", "16b", 0.0786, 0.2557, 0.0825], ["H", "8a", 0, 0, 0.3538], ["H", "16b", 0.0186, 0.4223, 0.2163], ["H", "16b", 0.0116, 0.2117, 0.0968], ["H", "16b", 0.0446, 0.1345, 0.8047], ["H", "16b", 0.0637, 0.3066, 0.1257], ["H", "16b", 0.0707, 0.2732, 0.0113], ["H", "16b", 0.109, 0.3638, 0.2868], ["H", "16b", 0.1226, 0.4109, 0.7824], ["H", "16b", 0.1335, 0.4102, 0.6126], ["O", "16b", 0.0264, 0.4334, 0.9653], ["O", "16b", 0.0901, 0.3792, 0.4714], ["O", "16b", 0.1006, 0.0181, 0.5803], ["N", "8a", 0, 0, 0.2842], ["N", "16b", 0.0475, 0.4438, 0.4461], ["Cl", "8a", 0, 0, 0.5241]], "relaxed_in": "r²SCAN+rVV10", "starting_structure": "a measured one from the Crystallography Open Database"}, "ground_state": {"method": "r²SCAN+rVV10", "program": "our DFT code", "energy_above_hull_meV_per_atom": 508, "magnetic_order": "antiferromagnetic", "kind_of_order_is_decided_in_this_method": false}, "notes_on_the_results": {"notes": ["What a shell has below the lowest energy that is counted, as in the 2s bands of N, O and F, is left out, so its count can be short. That limit may run through a band here, so the marks and centres of N 2p may depend on it.", "The remaining notes are on the crystal's structure and ground state.", "Its volume ends 8% smaller than in the measured structure from which it began. The calculation leaves out thermal and zero-point expansion.", "The magnetic order is undecided, since the lowest states are too close to rank with confidence.", "Where a spin is spread over several atoms, as here, the gap in r²SCAN+rVV10 was typically about half of HSE06's in our tests."]}, "run_times": {"this_property": ["Our DFT code, r²SCAN+rVV10 single point with density of states (78 atoms, 4×4×4 k-mesh, 7×7×7 k-mesh for the density of states, spin-polarised): 28 min on 16 vCPUs (Intel Xeon)."]}}